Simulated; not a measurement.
{"formula": "LaYCr2O8", "space_group": "I-4m2", "property": "band gap", "method": {"name": "HSE06, without phonons or spin–orbit coupling", "program": "dft", "known_error": "In our tests on 44 magnetic insulators of 3d metals, HSE06 missed the measured gap, mostly an edge of absorption, by 0.7 eV on average, and was usually too wide."}, "notes": ["The least direct gap is taken within one spin.", "HSE06 can hold up moments and open a false gap in a compound that is really a metal, as many with one d electron or a mixed valence are.", "Coordinates of k are in the reciprocal axes of the conventional cell.", "The remaining notes are on the crystal's structure and ground state.", "r²SCAN+U can choose the wrong magnetic order, or give one to a crystal that really has none."], "structure": {"cell": {"a": 7.286, "c": 6.361}, "sites": [["La", "2a", 0, 0, 0], ["Y", "2c", 0, 0.5, 0.25], ["Cr", "2b", 0, 0, 0.5], ["Cr", "2d", 0, 0.5, 0.75], ["O", "8i", 0.1857, 0, 0.6629], ["O", "8i", 0.3257, 0, 0.0745]], "relaxed_in": "r²SCAN+U (U = 1 eV on Cr)", "starting_structure": "a calculated one from the Alexandria database"}, "values": {"band_gap_eV": 2.07, "gap_type": "indirect", "valence_top_at": "zone-boundary point k = (1, 0, 0)", "conduction_bottom_at": "Γ", "least_direct_gap_eV": 2.2, "least_direct_gap_at": "zone-boundary point k = (1, 0, 0)", "sizes_of_the_largest_moments_within_atomic_spheres_μB": {"Cr": 0.8}}, "ground_state": {"method": "r²SCAN+U", "program": "dft", "energy_above_hull_meV_per_atom": 24, "band_gap_eV": 0.39, "magnetic_order": "ferromagnetic"}, "notes_on_the_results": {"notes": ["Both edges belong to the majority spin."]}, "run_times": {"this_property": ["HSE06 single point with band energies (12 atoms, 45 k-points, bands at 7 k-points, spin-polarised): 40 s on 16 vCPUs (AMD EPYC)."]}}